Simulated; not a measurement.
{"material": "amorphous SiO₂/largely crystalline HfO₂ with an oxide layer of 75% Mo and 25% Tc", "family": "dipole layers between amorphous silica and largely crystalline hafnia", "design": {"dopant": "Tc", "codopant": "Mo", "share": 75}, "added_cations_1e14_per_cm2": {"Mo": 5.44, "Tc": 1.81}, "method": "Learned potentials made this structure. NEP89 quenched the two films, and PET-MAD relaxed them, and then, with every mass set to 25 u, melted the middle of the stack at 5000 K, held it at 3200 K for 4.5 ps, cooled it to 1400 K in 9 ps and then to 100 K, and relaxed it. r²SCAN at 500 eV (PAW, Γ point, dipole correction) then relaxed it for up to 12 steps, towards 0.12 eV/Å. Atoms tagged 0 stayed where the potentials put them, and those tagged 2 moved as one body. The undoped stacks' and crystalline oxides' values were calculated beforehand in the DFT code, with the same PAW files. A threshold shift is the vacuum step of a blank, which is the same stack with a layer of HfO₂, less this stack's. In trials with Tc alone, no chain of bonds joined the silica to the hafnia in 8 of 11 cells. The shift of such a cell is that of two separate faces with the oxide between them, and not of a bonded gate stack.", "check_against_measurements": "This method missed its check: for six elements, differences between mean shifts were 0.32 V off, where 0.25 was allowed and predicting no change gives 0.44. That supports a large change's direction, and not its size. The other quantities are unchecked. No measured shift was compared for Mo. No measured shift was compared for Tc.", "limits": "There is no silicon channel, gate metal or fixed charge, and the layer was put at the interface by hand. The potentials have no explicit long-range electrostatics. PET-MAD's energies favour large dipoles more than r²SCAN's do, so it probably exaggerates differences between layers. The slab's free faces can set its gap. The melt's height is fixed by an assumed volume for each oxide, which the added thickness mostly repeats.", "note": "This is one small glass. Its step scatters from glass to glass by 0.6 to 1.2 V, depending on the layer, so only the mean of many is a prediction. A state's shares are as the DFT code divides it among the atoms, and another division would give other shares.", "zero_of_the_shifts": "The blank only adds HfO₂ to HfO₂, which should shift nothing, yet its vacuum step lies 0.26 ± 0.05 V from that of the stack with no layer, for an unknown cause. So the zero of these shifts is unsure by about that much, and those from the blank were mostly more negative than the measured ones.", "r2SCAN": {"vacuum_step_hafnia_less_silica_eV": 0.215, "slab_gap_eV": 1.241, "highest_filled_state_shares": {"O": 0.96, "Si": 0.0, "Hf": 0.04, "Tc": 0.0, "Mo": 0.0}, "lowest_empty_state_shares": {"O": 0.42, "Si": 0.02, "Hf": 0.01, "Tc": 0.18, "Mo": 0.38}, "threshold_shift_V": -1.917, "largest_force_left_eV_per_angstrom": 0.099, "dopants": {"Mo": {"effective_coordination_number": 3.93, "oxygen_bond_angstrom": 1.781, "share_of_its_oxygens_on_Si": 0.31, "share_of_its_oxygens_on_Hf": 0.35}, "Tc": {"effective_coordination_number": 3.95, "oxygen_bond_angstrom": 1.729, "share_of_its_oxygens_on_Si": 0.0, "share_of_its_oxygens_on_Hf": 0.5}}, "Si_O_Si_bridges": 43, "oxygens_on_one_Si": 10, "O_O_bonds": 0}, "structure_from_the_learned_potentials": {"cell_angstrom": [10.5, 10.5, 31.0], "elements": "O O O O O Si Si Si Si O Si Si O O O O O O O O Si Si O O Si Si O O O O Si O O Si Si O O Si O O Si Si Si Si O Si O O O O O O Si Si O O O Si O O O O O Si O O O O O Si O O Hf O Hf Hf Hf Hf O O O O O O O O O O O Hf O O O O O O O O O O O O O O Hf Hf Hf O O O O O Hf Hf Hf O O O O O Hf Hf Hf Hf Hf Hf O Hf O Hf Hf O O O O O Hf Hf O O Hf O O O Tc O O O O O O Mo Mo O O O O O O O O O Mo Mo O O O O O Mo Tc O O O O O Mo", "tags": "011010011110010011100101011000111100001111111011100001110000000000111001221111211121211221222121121212211212212121211212122122221122111121222112111111111111111111111111111111111", "positions_angstrom": [[1.5, 6.109, 8.533], [0.202, 1.787, 11.508], [0.934, 6.531, 13.41], [9.453, 1.032, 5.206], [0.746, 0.751, 19.015], [4.208, 8.184, 6.211], [9.647, 2.476, 6.001], [4.533, 6.266, 13.153], [2.406, 8.357, 10.36], [0.209, 5.973, 19.512], [7.594, 4.324, 9.496], [3.072, 6.487, 8.399], [7.533, 4.379, 7.902], [4.555, 8.216, 16.589], [8.498, 3.562, 5.587], [2.8, 2.696, 7.525], [2.209, 1.538, 9.809], [1.231, 3.898, 10.295], [7.885, 1.863, 11.857], [9.347, 2.106, 7.564], [7.524, 4.675, 6.316], [10.318, 4.653, 10.497], [7.769, 8.031, 7.644], [5.876, 6.575, 12.357], [6.704, 9.218, 7.674], [0.325, 7.105, 8.855], [10.126, 6.219, 10.06], [3.265, 4.152, 5.441], [8.193, 6.123, 5.931], [9.105, 8.671, 5.404], [1.604, 2.456, 10.99], [3.685, 3.225, 14.678], [9.092, 0.685, 9.725], [6.68, 2.982, 11.768], [9.963, 10.041, 5.717], [0.976, 9.902, 5.198], [5.645, 8.907, 6.489], [2.952, 1.328, 8.39], [5.772, 0.173, 11.025], [2.646, 2.62, 12.216], [7.233, 5.896, 11.895], [3.881, 6.932, 15.906], [9.264, 1.113, 11.286], [3.88, 3.289, 13.063], [9.106, 3.81, 9.847], [2.338, 2.895, 5.968], [9.031, 10.244, 12.138], [3.279, 7.008, 9.96], [7.374, 5.745, 10.274], [3.351, 7.867, 7.564], [0.69, 3.065, 5.836], [9.98, 10.101, 7.339], [4.397, 5.188, 6.079], [4.874, 10.15, 9.763], [5.809, 9.077, 9.012], [8.472, 6.605, 12.729], [5.934, 4.643, 5.876], [2.359, 10.478, 5.813], [3.961, 5.355, 7.647], [3.424, 9.337, 5.391], [2.252, 0.192, 7.445], [2.692, 1.472, 5.218], [4.458, 0.77, 8.653], [8.807, 7.499, 6.538], [10.143, 7.243, 7.401], [4.354, 6.725, 5.464], [1.06, 8.447, 9.394], [7.239, 4.349, 12.457], [6.525, 3.282, 10.158], [9.003, 0.622, 8.121], [7.481, 0.161, 7.691], [3.465, 9.563, 10.28], [3.988, 4.999, 25.373], [5.138, 3.248, 25.798], [3.936, 5.051, 21.674], [7.317, 1.541, 21.324], [3.77, 1.327, 21.901], [3.458, 3.693, 16.624], [10.388, 3.258, 25.802], [1.546, 10.396, 22.01], [1.427, 6.728, 22.186], [2.602, 1.946, 17.32], [2.696, 3.256, 25.749], [1.645, 8.524, 11.785], [5.459, 4.999, 23.984], [8.725, 10.134, 15.717], [4.186, 3.211, 22.241], [5.458, 8.501, 23.982], [10.385, 10.257, 25.797], [1.94, 6.132, 18.582], [7.943, 10.255, 25.748], [7.985, 8.505, 23.79], [5.459, 1.502, 23.979], [6.682, 10.262, 22.145], [2.693, 10.252, 25.745], [6.632, 4.757, 17.287], [7.326, 8.343, 11.154], [2.737, 1.508, 23.79], [9.195, 1.072, 21.046], [2.736, 8.506, 23.785], [6.603, 9.434, 13.544], [5.135, 10.251, 25.795], [5.133, 6.749, 25.797], [4.17, 7.141, 21.804], [4.194, 1.34, 18.803], [1.324, 10.258, 24.272], [0.578, 1.538, 21.089], [7.986, 5.004, 23.792], [10.384, 6.754, 25.798], [1.304, 7.622, 17.467], [7.941, 6.758, 25.748], [5.335, 1.321, 20.492], [6.577, 3.252, 24.272], [0.534, 4.999, 21.299], [1.327, 3.258, 24.274], [0.242, 8.83, 14.217], [6.652, 6.706, 22.182], [7.988, 1.507, 23.791], [2.447, 7.892, 19.71], [7.945, 3.255, 25.749], [5.834, 8.472, 21.535], [3.986, 8.5, 25.37], [9.236, 8.504, 25.376], [1.581, 9.307, 18.421], [6.573, 6.751, 24.273], [9.239, 5.004, 25.376], [2.692, 6.756, 25.741], [3.991, 1.501, 25.373], [5.798, 0.36, 17.84], [7.827, 5.028, 21.706], [6.574, 10.253, 24.272], [0.208, 8.506, 23.986], [2.758, 1.664, 20.251], [1.282, 3.158, 22.154], [9.37, 6.5, 21.47], [1.715, 4.221, 17.598], [9.24, 1.507, 25.377], [2.562, 8.397, 21.663], [0.209, 1.51, 23.986], [2.737, 5.001, 23.788], [1.322, 6.755, 24.269], [3.404, 10.031, 18.336], [0.006, 8.762, 19.914], [0.207, 5.005, 23.984], [10.31, 10.261, 15.218], [9.394, 3.916, 21.568], [0.0, 1.181, 14.353], [0.888, 10.219, 16.593], [8.954, 7.287, 18.292], [2.477, 5.049, 20.362], [7.706, 5.437, 19.68], [7.17, 9.792, 12.001], [2.112, 8.438, 13.595], [2.666, 9.989, 13.908], [0.403, 3.199, 19.65], [4.772, 6.195, 14.768], [7.113, 8.588, 17.312], [10.12, 2.416, 16.996], [7.858, 8.399, 20.468], [7.276, 2.724, 19.412], [6.829, 3.293, 22.16], [10.103, 4.445, 12.128], [5.613, 9.085, 17.854], [0.882, 2.423, 18.101], [4.766, 3.134, 17.986], [2.562, 7.524, 15.17], [3.908, 4.867, 12.65], [5.467, 8.44, 19.519], [3.628, 7.559, 12.856], [9.93, 5.696, 13.446], [9.26, 7.543, 19.907], [5.208, 4.85, 20.106], [9.698, 5.02, 14.965], [5.29, 2.611, 12.519], [4.137, 9.726, 21.734], [3.548, 5.79, 17.016], [6.525, 4.275, 18.911]]}, "structure_after_r2SCAN": {"cell_angstrom": [10.5, 10.5, 31.0], "elements": "O O O O O Si Si Si Si O Si Si O O O O O O O O Si Si O O Si Si O O O O Si O O Si Si O O Si O O Si Si Si Si O Si O O O O O O Si Si O O O Si O O O O O Si O O O O O Si O O Hf O Hf Hf Hf Hf O O O O O O O O O O O Hf O O O O O O O O O O O O O O Hf Hf Hf O O O O O Hf Hf Hf O O O O O Hf Hf Hf Hf Hf Hf O Hf O Hf Hf O O O O O Hf Hf O O Hf O O O Tc O O O O O O Mo Mo O O O O O O O O O Mo Mo O O O O O Mo Tc O O O O O Mo", "tags": "011010011110010011100101011000111100001111111011100001110000000000111001221111211121211221222121121212211212212121211212122122221122111121222112111111111111111111111111111111111", "positions_angstrom": [[1.5, 6.109, 8.533], [0.207, 1.805, 11.504], [0.727, 6.669, 13.787], [9.453, 1.032, 5.206], [0.88, 0.758, 18.979], [4.208, 8.184, 6.211], [9.647, 2.476, 6.001], [4.497, 6.24, 13.035], [2.403, 8.345, 10.382], [0.359, 5.981, 19.444], [7.623, 4.356, 9.493], [3.072, 6.487, 8.399], [7.533, 4.379, 7.902], [4.859, 8.14, 16.53], [8.498, 3.562, 5.587], [2.8, 2.696, 7.525], [2.19, 1.535, 9.793], [1.247, 3.915, 10.308], [7.936, 1.976, 11.839], [9.347, 2.106, 7.564], [7.524, 4.675, 6.316], [10.356, 4.707, 10.526], [7.769, 8.031, 7.644], [5.796, 6.641, 12.189], [6.704, 9.218, 7.674], [0.34, 7.128, 8.851], [10.147, 6.266, 10.07], [3.265, 4.152, 5.441], [8.193, 6.123, 5.931], [9.105, 8.671, 5.404], [1.612, 2.462, 10.981], [3.735, 3.211, 14.626], [9.084, 0.687, 9.726], [6.698, 3.04, 11.754], [9.963, 10.041, 5.717], [0.976, 9.902, 5.198], [5.645, 8.907, 6.489], [2.952, 1.328, 8.39], [5.806, 0.152, 11.006], [2.678, 2.581, 12.185], [7.194, 5.984, 11.832], [4.039, 6.96, 15.838], [9.257, 1.162, 11.278], [3.914, 3.254, 13.023], [9.135, 3.867, 9.873], [2.338, 2.895, 5.968], [9.005, 10.312, 12.158], [3.282, 7.004, 9.952], [7.392, 5.795, 10.222], [3.351, 7.867, 7.564], [0.69, 3.065, 5.836], [9.98, 10.101, 7.339], [4.397, 5.188, 6.079], [4.87, 10.139, 9.765], [5.794, 9.067, 9.0], [8.396, 6.666, 12.732], [5.934, 4.643, 5.876], [2.359, 10.478, 5.813], [3.961, 5.355, 7.647], [3.424, 9.337, 5.391], [2.252, 0.192, 7.445], [2.692, 1.472, 5.218], [4.458, 0.77, 8.653], [8.807, 7.499, 6.538], [10.143, 7.243, 7.401], [4.354, 6.725, 5.464], [1.093, 8.466, 9.362], [7.197, 4.439, 12.418], [6.544, 3.32, 10.142], [9.003, 0.622, 8.121], [7.481, 0.161, 7.691], [3.475, 9.549, 10.316], [4.172, 4.986, 25.318], [5.322, 3.235, 25.742], [4.073, 5.061, 21.632], [7.471, 1.533, 21.236], [3.942, 1.336, 21.847], [3.533, 3.686, 16.59], [10.572, 3.245, 25.746], [1.688, 10.378, 21.951], [1.632, 6.702, 22.125], [2.674, 1.943, 17.256], [2.88, 3.243, 25.693], [1.572, 8.484, 11.77], [5.642, 4.987, 23.928], [8.753, 10.646, 15.353], [4.374, 3.219, 22.163], [5.641, 8.488, 23.926], [10.568, 10.244, 25.741], [2.089, 6.144, 18.529], [8.126, 10.242, 25.692], [8.168, 8.492, 23.734], [5.643, 1.49, 23.924], [6.867, 10.252, 22.065], [2.877, 10.24, 25.689], [6.718, 4.775, 17.234], [7.4, 8.341, 11.063], [2.921, 1.495, 23.734], [9.348, 1.077, 20.95], [2.919, 8.494, 23.729], [6.598, 9.273, 13.462], [5.319, 10.239, 25.739], [5.316, 6.737, 25.741], [4.35, 7.152, 21.703], [4.308, 1.344, 18.742], [1.507, 10.245, 24.216], [0.73, 1.53, 21.071], [8.17, 4.991, 23.737], [10.568, 6.741, 25.742], [1.5, 7.648, 17.385], [8.125, 6.745, 25.692], [5.473, 1.302, 20.407], [6.76, 3.239, 24.217], [0.692, 4.99, 21.252], [1.51, 3.245, 24.218], [0.316, 9.145, 14.122], [6.812, 6.684, 22.122], [8.172, 1.494, 23.736], [2.565, 7.92, 19.665], [8.129, 3.242, 25.693], [6.012, 8.467, 21.476], [4.169, 8.488, 25.315], [9.42, 8.492, 25.32], [1.707, 9.303, 18.398], [6.756, 6.738, 24.217], [9.423, 4.991, 25.321], [2.875, 6.744, 25.685], [4.175, 1.488, 25.317], [5.877, 0.442, 17.674], [8.001, 5.019, 21.665], [6.758, 10.24, 24.216], [0.391, 8.494, 23.93], [2.894, 1.647, 20.207], [1.477, 3.158, 22.101], [9.547, 6.483, 21.41], [1.82, 4.231, 17.561], [9.423, 1.494, 25.321], [2.737, 8.408, 21.63], [0.393, 1.497, 23.93], [2.92, 4.989, 23.732], [1.505, 6.743, 24.213], [3.512, 10.044, 18.215], [0.112, 8.738, 19.85], [0.391, 4.993, 23.928], [10.409, 10.556, 15.152], [9.569, 3.895, 21.535], [0.484, 1.453, 14.425], [0.751, 10.21, 16.624], [9.128, 7.228, 18.174], [2.639, 5.053, 20.282], [7.89, 5.388, 19.622], [7.189, 9.749, 11.966], [2.124, 8.487, 13.58], [2.863, 9.982, 13.687], [0.559, 3.233, 19.631], [4.818, 6.212, 14.628], [7.384, 8.791, 17.316], [10.205, 2.428, 17.0], [7.981, 8.284, 20.355], [7.387, 2.706, 19.321], [7.007, 3.278, 22.091], [10.181, 4.579, 12.155], [5.817, 9.164, 17.768], [0.987, 2.433, 18.092], [4.837, 3.158, 17.947], [2.755, 7.708, 15.135], [3.948, 4.808, 12.547], [5.612, 8.584, 19.444], [3.456, 7.406, 12.725], [9.802, 5.74, 13.525], [9.409, 7.473, 19.798], [5.361, 4.875, 20.053], [9.434, 4.908, 14.928], [5.333, 2.584, 12.491], [4.308, 9.732, 21.704], [3.643, 5.8, 16.902], [6.658, 4.282, 18.862]]}, "run_times": ["melt and quench of 2 cells with the learned potential PET-MAD, 64 runs (177 atoms): 2,484 to 8,202 s each on 4 vCPUs (AMD EPYC, Intel Xeon).", "r²SCAN relaxation, 128 runs (177 atoms): 149 to 1,150 s each on 16 vCPUs (AMD EPYC, Intel Xeon).", "HSE06 single point, 4 runs (177 atoms): 838 to 1,922 s each on 16 vCPUs (AMD EPYC, Intel Xeon)."]}